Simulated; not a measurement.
{"formula": "AcPt2Pb", "space_group": "Pmma", "property": "Bader charges", "method": {"name": "r²SCAN, with Bader's analysis of the density", "program": "our DFT code", "known_error": "In our tests on over 100 crystals, our DFT code's and VASP's mean charges of an element differed by 0.01 e in the median, and by about 0.3 e at most, in perchlorates, where our DFT code's match a calculation with all the electrons."}, "notes": ["Sites are numbered by element in the order of the structure's list, and are given only where an element's atoms differ by 0.05 e or more.", "A Bader charge is not an oxidation state: in a salt it's usually smaller, and in an alloy it also counts how the atoms share the space.", "Our own script averages the atoms' charges, and gives any maximum of the density on a bond between two like atoms of a non-metal or metalloid to those atoms.", "Electrons between the atoms, as in an electride, count as an atom's unless the density has a maximum there.", "The values leave out spin–orbit coupling."], "values": {"mean_charges_e": {"Ac": 1.74, "Pt": -0.81, "Pb": -0.12}, "charges_of_unlike_sites_e": {"Pt1": -0.73, "Pt2": -0.89}, "mean_basin_volumes_Å3": {"Ac": 25.0, "Pt": 21.6, "Pb": 30.4}}, "structure": {"cell": {"a": 5.951, "b": 4.325, "c": 7.661}, "sites": [["Ac", "2e", 0.25, 0, 0.2419], ["Pt", "2b", 0, 0.5, 0], ["Pt", "2e", 0.25, 0, 0.8454], ["Pb", "2f", 0.25, 0.5, 0.6274]], "relaxed_in": "r²SCAN", "starting_structure": "a calculated one from the Alexandria database"}, "ground_state": {"method": "r²SCAN", "program": "our DFT code", "energy_above_hull_meV_per_atom": 0, "magnetic_order": "none"}, "run_times": {"this_property": ["Our DFT code, r²SCAN single point with Bader charges (8 atoms, 450 k-points): 20 s on 4 vCPUs (AMD EPYC)."]}}